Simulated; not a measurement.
{"formula": "Sr2Zn3In6", "space_group": "P-62m", "property": "Bader charges", "method": {"name": "r²SCAN, with Bader's analysis of the density", "program": "our DFT code", "known_error": "In our tests on over 100 crystals, our DFT code's and VASP's mean charges of an element differed by 0.01 e in the median, and by about 0.3 e at most, in perchlorates, where our DFT code's match a calculation with all the electrons."}, "notes": ["A Bader charge is not an oxidation state: in a salt it's usually smaller, and in an alloy it also counts how the atoms share the space.", "Our own script averages the atoms' charges, and gives any maximum of the density on a bond between two like atoms of a non-metal or metalloid to those atoms.", "Electrons between the atoms, as in an electride, count as an atom's unless the density has a maximum there."], "structure": {"cell": {"a": 8.361, "c": 4.6}, "sites": [["Sr", "2c", "1/3", "2/3", 0], ["Zn", "3g", 0.3664, 0, 0.5], ["In", "3f", 0.2027, 0, 0], ["In", "3g", 0.6874, 0, 0.5]], "relaxed_in": "r²SCAN", "starting_structure": "a calculated one from the Alexandria database"}, "values": {"mean_charges_e": {"Sr": 1.39, "Zn": -0.44, "In": -0.24}, "mean_basin_volumes_Å3": {"Sr": 21.1, "Zn": 22.4, "In": 28.2}}, "ground_state": {"method": "r²SCAN", "program": "our DFT code", "energy_above_hull_meV_per_atom": 37, "magnetic_order": "none"}, "run_times": {"this_property": ["Our DFT code, r²SCAN single point with Bader charges (11 atoms, 396 k-points): 48 s on 4 vCPUs (AMD EPYC)."]}}